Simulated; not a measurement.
{"formula": "Ni3As2Se2", "space_group": "C2/m", "property": "orbital make-up of the electronic states", "method": {"name": "r²SCAN, with Löwdin's projections of the states", "program": "our DFT code", "known_error": "In our tests on 61 crystals, our DFT code and VASP agreed within 0.05 eV on a centre and 1 point on a share nine times in ten, but another choice of orbitals often changes a share by 10 to 60% of itself, and typically moves a centre by 0.1 eV, or by 0.3 for an early metal's d and 0.7 for a metal's p."}, "notes": ["Our DFT code projects the states on free atoms' orbitals, made orthogonal by Löwdin's method, and our own script averages over energy, so counts and shares are approximate.", "A shell's centre is the mean energy of the middle 80% of its filled states, over all its element's atoms, and its marks are the means around their 10% and 90% points. Its count includes its share of the bonds, so a formally empty shell has one too.", "Energies are from the Fermi level, and states are counted down to −12 eV, or −17 for As 4s, As 4p and Se 4p. A shell may have gaps between its marks, so its centre is a mean and needn't be a level. Weight in a distant band can pull a mark far out, and the centre too.", "Densities of states are of both spins, and are converged to about 5%, except beside narrow peaks and in dips. Those at the Fermi level are averaged over about 0.1 eV, so beside a steep edge they take in its tail.", "The rest of the states lies in shells that aren't named, such as most elements' outer s, or in no orbital, as between the atoms. Most metals' empty p shells aren't projected on, so their neighbours' counts and shares take in part of that weight.", "These states are calculated without spin–orbit coupling, which would split Se 4p."], "structure": {"cell": {"a": 11.514, "b": 3.615, "c": 6.191, "beta": 120.53}, "sites": [["Ni", "2a", 0, 0, 0], ["Ni", "4i", 0.263, 0, 0.2785], ["As", "4i", 0.358, 0, 0.0138], ["Se", "4i", 0.1156, 0, 0.4538]], "relaxed_in": "r²SCAN", "starting_structure": "a calculated one from the Alexandria database"}, "values": {"filled_shells": {"Ni 3d": {"electrons_per_atom": 8.8, "centre_eV": -2.48, "lower_mark_eV": -4.4, "upper_mark_eV": -1.1}, "As 4s": {"electrons_per_atom": 1.8, "centre_eV": -11.41, "lower_mark_eV": -13.1, "upper_mark_eV": -6.0}, "As 4p": {"electrons_per_atom": 3.5, "centre_eV": -4.0, "lower_mark_eV": -7.2, "upper_mark_eV": -1.0}, "Se 4p": {"electrons_per_atom": 4.4, "centre_eV": -4.3, "lower_mark_eV": -6.5, "upper_mark_eV": -1.1}}, "states_at_the_fermi_level_per_eV_per_atom": 0.56, "mean_states_per_eV_per_atom_in_ranges_from_the_fermi_level": {"−1.5 to 0 eV": 0.63, "−0.3 to 0 eV": 0.51, "0 to 0.3 eV": 0.55, "0 to 1.5 eV": 0.5}, "shares_at_the_fermi_level_percent": {"Ni 3d": 48, "Se 4p": 24, "As 4p": 19, "As 4s": 4, "the rest": 5}, "states_at_the_fermi_level_per_eV_per_atom_of_its_element": {"Ni 3d": 0.62, "As 4s": 0.085, "As 4p": 0.37, "Se 4p": 0.48}}, "ground_state": {"method": "r²SCAN", "program": "our DFT code", "energy_above_hull_meV_per_atom": 47, "magnetic_order": "none"}, "notes_on_the_results": {"notes": ["Within 1.5 eV of the Fermi level the density of states, per eV and atom and averaged over about 0.1 eV, is highest (0.90) at −1.35 eV. Within 1.5 eV of the Fermi level it is lowest (0.41) at +0.55 eV."]}, "run_times": {"this_property": ["Our DFT code, r²SCAN single point with density of states (7 atoms, 847 k-points, 4,693-point k-mesh for the density of states): 51 s on 16 vCPUs (AMD EPYC)."]}}